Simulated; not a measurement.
{"material": "amorphous SiO₂/largely crystalline HfO₂ with an oxide layer of 75% Nb and 25% Ge", "family": "dipole layers between amorphous silica and largely crystalline hafnia", "design": {"dopant": "Ge", "codopant": "Nb", "share": 75}, "added_cations_1e14_per_cm2": {"Ge": 1.81, "Nb": 5.44}, "method": "Learned potentials made this structure. NEP89 quenched the two films, and PET-MAD relaxed them, and then, with every mass set to 25 u, melted the middle of the stack at 5000 K, held it at 3200 K for 4.5 ps, cooled it to 1400 K in 9 ps and then to 100 K, and relaxed it. r²SCAN at 500 eV (PAW, Γ point, dipole correction) then relaxed it for up to 12 steps, towards 0.12 eV/Å. Atoms tagged 0 stayed where the potentials put them, and those tagged 2 moved as one body. The undoped stacks' and crystalline oxides' values were calculated beforehand in the DFT code, with the same PAW files. A threshold shift is the vacuum step of a blank, which is the same stack with a layer of HfO₂, less this stack's.", "check_against_measurements": "This method missed its check: for six elements, differences between mean shifts were 0.32 V off, where 0.25 was allowed and predicting no change gives 0.44. That supports a large change's direction, and not its size. The other quantities are unchecked. No measured shift was compared for Ge. No measured shift was compared for Nb.", "limits": "There is no silicon channel, gate metal or fixed charge, and the layer was put at the interface by hand. The potentials have no explicit long-range electrostatics. PET-MAD's energies favour large dipoles more than r²SCAN's do, so it probably exaggerates differences between layers. The slab's free faces can set its gap. The melt's height is fixed by an assumed volume for each oxide, which the added thickness mostly repeats.", "note": "This is one small glass. Its step scatters from glass to glass by 0.6 to 1.2 V, depending on the layer, so only the mean of many is a prediction. A state's shares are as the DFT code divides it among the atoms, and another division would give other shares.", "zero_of_the_shifts": "The blank only adds HfO₂ to HfO₂, which should shift nothing, yet its vacuum step lies 0.26 ± 0.05 V from that of the stack with no layer, for an unknown cause. So the zero of these shifts is unsure by about that much, and those from the blank were mostly more negative than the measured ones. This layer's mean shift is negative from the blank and positive from the stack with no layer, so the calculation doesn't show which way it moves a threshold.", "threshold_shift_of_all_cells_V": {"mean": -0.16, "standard_error": 0.061, "cells": 126, "mean_from_the_stack_with_no_layer": 0.1}, "r2SCAN": {"vacuum_step_hafnia_less_silica_eV": -1.847, "slab_gap_eV": 3.182, "highest_filled_state_shares": {"Si": 0.0, "O": 0.93, "Hf": 0.05, "Nb": 0.02, "Ge": 0.0}, "lowest_empty_state_shares": {"Si": 0.0, "O": 0.32, "Hf": 0.02, "Nb": 0.65, "Ge": 0.0}, "threshold_shift_V": -0.086, "largest_force_left_eV_per_angstrom": 0.099, "dopants": {"Ge": {"effective_coordination_number": 3.95, "oxygen_bond_angstrom": 1.751, "share_of_its_oxygens_on_Si": 0.38, "share_of_its_oxygens_on_Hf": 0.5}, "Nb": {"effective_coordination_number": 5.14, "oxygen_bond_angstrom": 1.955, "share_of_its_oxygens_on_Si": 0.11, "share_of_its_oxygens_on_Hf": 0.82}}, "Si_O_Si_bridges": 45, "oxygens_on_one_Si": 6, "O_O_bonds": 0}, "structure_from_the_learned_potentials": {"cell_angstrom": [10.5, 10.5, 30.0], "elements": "Si O O O O Si Si O O O Si O Si O O Si Si O Si Si O O O O O O O Si O O Si O O O O O O O Si O Si Si O O Si O Si O O O O Si O O O O Si O O O Si O O Si O O Si O O Si Si Si O Hf Hf O O O O O O O O Hf O Hf O O O O O Hf O Hf O Hf O O O O O Hf Hf O O Hf Hf O O O O O Hf Hf O O O O Hf Hf O O O O Hf Hf O O O O Hf Hf O O Hf Hf O Hf Hf O O O Hf O Nb O O Nb O O O O O Nb O Nb Nb Nb O O Ge Ge O O O O O O O O O", "tags": "000001011011011100101010101100101100001101100101011011011110000110100100221222121111112221212121122121112212111222111122122112111222222112212211111111111111111111111111111", "positions_angstrom": [[2.89, 8.423, 5.976], [7.888, 6.806, 6.324], [8.286, 2.009, 7.302], [9.665, 8.575, 5.828], [4.387, 8.602, 5.4], [8.073, 5.612, 14.87], [6.776, 9.222, 8.857], [4.229, 3.351, 10.006], [0.177, 4.747, 12.611], [8.072, 8.752, 7.993], [9.481, 10.295, 12.517], [0.289, 5.94, 10.327], [1.938, 3.24, 7.043], [7.31, 0.0, 9.659], [7.444, 4.072, 14.927], [9.19, 5.817, 10.088], [1.843, 8.073, 8.517], [3.144, 2.26, 6.563], [8.232, 7.502, 12.367], [1.388, 6.0, 6.518], [6.276, 2.032, 10.756], [4.971, 0.527, 5.811], [2.582, 9.506, 12.465], [1.742, 9.541, 5.618], [8.594, 4.571, 10.943], [8.966, 5.626, 8.512], [8.526, 7.099, 10.823], [9.566, 3.74, 11.942], [0.643, 9.047, 7.976], [0.4, 2.81, 6.739], [0.417, 1.393, 10.324], [2.182, 4.626, 6.28], [4.241, 7.715, 11.595], [1.419, 4.45, 16.433], [7.006, 9.18, 5.566], [5.868, 2.868, 6.255], [1.496, 6.551, 8.049], [10.315, 5.756, 6.22], [2.677, 8.117, 11.602], [6.168, 8.121, 9.869], [8.16, 8.385, 6.399], [6.795, 0.551, 11.098], [8.017, 0.423, 12.135], [10.125, 0.452, 6.348], [8.85, 5.644, 6.889], [2.034, 1.724, 10.418], [0.329, 9.528, 6.438], [2.136, 8.32, 10.079], [4.987, 1.571, 8.314], [10.286, 2.716, 10.954], [1.875, 6.842, 12.223], [9.874, 1.693, 7.32], [10.485, 0.128, 11.257], [1.422, 9.771, 16.061], [2.157, 7.042, 5.54], [6.695, 7.98, 12.472], [5.638, 8.448, 11.36], [2.273, 4.404, 11.12], [9.272, 8.693, 12.712], [5.635, 9.435, 7.73], [4.702, 1.822, 6.722], [6.578, 3.609, 8.616], [3.113, 8.473, 7.593], [1.197, 5.503, 11.596], [9.553, 5.54, 15.542], [1.97, 3.516, 8.628], [2.627, 3.228, 10.071], [10.328, 1.296, 8.805], [8.047, 4.34, 6.425], [5.546, 2.638, 9.435], [7.188, 3.207, 7.147], [5.518, 9.542, 6.117], [3.362, 2.106, 22.772], [10.361, 0.636, 24.165], [5.812, 0.556, 15.456], [6.857, 2.105, 22.776], [5.106, 4.593, 24.542], [5.112, 7.034, 24.593], [5.065, 8.856, 20.958], [5.113, 9.842, 24.538], [8.297, 6.279, 13.427], [1.548, 0.687, 20.483], [3.003, 9.113, 18.859], [3.189, 4.545, 20.443], [10.172, 0.742, 18.854], [8.765, 7.318, 19.195], [10.358, 4.634, 22.585], [10.356, 7.357, 22.78], [10.366, 9.885, 22.581], [8.592, 0.683, 20.836], [1.614, 9.84, 24.536], [3.475, 10.22, 20.48], [3.359, 4.634, 22.586], [1.848, 7.404, 19.301], [10.359, 2.108, 22.779], [6.931, 4.548, 20.356], [1.703, 8.712, 20.972], [3.359, 7.355, 22.782], [8.607, 4.593, 24.54], [1.486, 5.916, 20.674], [6.864, 7.353, 22.773], [6.306, 4.308, 17.031], [3.103, 5.16, 17.297], [0.011, 8.367, 19.124], [1.613, 1.781, 24.588], [3.362, 0.635, 24.163], [3.318, 8.902, 16.844], [8.605, 7.038, 24.6], [10.36, 5.764, 18.547], [6.88, 2.919, 19.143], [6.981, 8.404, 18.902], [3.365, 9.88, 22.581], [6.86, 5.887, 24.169], [8.608, 3.223, 23.067], [2.218, 1.16, 14.211], [1.523, 3.326, 20.976], [5.537, 10.073, 11.494], [4.68, 0.217, 17.252], [6.858, 0.638, 24.167], [8.609, 8.473, 23.064], [5.331, 0.751, 20.243], [1.607, 4.59, 24.541], [8.613, 9.846, 24.532], [3.516, 6.051, 19.185], [10.394, 4.66, 20.438], [1.609, 8.471, 23.064], [8.628, 8.664, 20.875], [8.609, 7.464, 17.245], [6.713, 5.577, 18.65], [5.107, 1.786, 24.595], [5.108, 3.225, 23.067], [5.112, 8.471, 23.066], [1.603, 7.032, 24.594], [6.86, 9.883, 22.584], [10.355, 5.886, 24.17], [6.807, 9.808, 20.388], [8.652, 5.814, 20.555], [1.61, 3.223, 23.065], [3.356, 5.885, 24.172], [10.013, 2.508, 15.615], [8.607, 1.786, 24.594], [6.86, 4.631, 22.585], [10.425, 9.911, 20.469], [8.632, 3.321, 20.872], [10.137, 4.548, 17.033], [6.912, 6.248, 15.813], [8.411, 3.82, 17.268], [0.826, 0.843, 15.372], [5.07, 3.89, 20.947], [4.63, 4.963, 16.15], [3.366, 1.452, 19.135], [1.486, 1.648, 17.131], [4.657, 3.557, 18.253], [1.471, 2.002, 18.94], [2.277, 7.144, 17.243], [6.784, 7.918, 16.942], [8.587, 1.824, 19.378], [5.233, 1.735, 18.441], [6.846, 9.339, 15.826], [4.868, 0.976, 13.712], [8.487, 2.605, 14.721], [3.453, 10.466, 13.664], [2.266, 3.802, 18.737], [10.256, 3.188, 18.914], [7.274, 0.61, 18.654], [4.904, 7.746, 17.09], [7.564, 1.19, 14.819], [6.026, 2.24, 16.653], [10.11, 0.326, 13.927], [8.806, 2.913, 13.044], [4.001, 9.452, 14.992]]}, "structure_after_r2SCAN": {"cell_angstrom": [10.5, 10.5, 30.0], "elements": "Si O O O O Si Si O O O Si O Si O O Si Si O Si Si O O O O O O O Si O O Si O O O O O O O Si O Si Si O O Si O Si O O O O Si O O O O Si O O O Si O O Si O O Si O O Si Si Si O Hf Hf O O O O O O O O Hf O Hf O O O O O Hf O Hf O Hf O O O O O Hf Hf O O Hf Hf O O O O O Hf Hf O O O O Hf Hf O O O O Hf Hf O O O O Hf Hf O O Hf Hf O Hf Hf O O O Hf O Nb O O Nb O O O O O Nb O Nb Nb Nb O O Ge Ge O O O O O O O O O", "tags": "000001011011011100101010101100101100001101100101011011011110000110100100221222121111112221212121122121112212111222111122122112111222222112212211111111111111111111111111111", "positions_angstrom": [[2.89, 8.423, 5.976], [7.888, 6.806, 6.324], [8.286, 2.009, 7.302], [9.665, 8.575, 5.828], [4.387, 8.602, 5.4], [7.717, 5.664, 14.771], [6.776, 9.222, 8.857], [4.187, 3.366, 10.004], [0.086, 4.736, 12.62], [8.072, 8.752, 7.993], [9.323, 10.324, 12.501], [0.215, 5.97, 10.362], [1.938, 3.24, 7.043], [7.282, 0.004, 9.667], [7.103, 4.124, 14.764], [9.123, 5.86, 10.087], [1.843, 8.073, 8.517], [3.144, 2.26, 6.563], [8.111, 7.561, 12.313], [1.388, 6.0, 6.518], [6.238, 2.075, 10.74], [4.971, 0.527, 5.811], [2.346, 9.525, 12.437], [1.742, 9.541, 5.618], [8.495, 4.641, 10.953], [8.966, 5.626, 8.512], [8.442, 7.16, 10.776], [9.452, 3.771, 11.927], [0.643, 9.047, 7.976], [0.4, 2.81, 6.739], [0.338, 1.44, 10.343], [2.182, 4.626, 6.28], [4.135, 7.794, 11.63], [1.006, 4.507, 16.343], [7.006, 9.18, 5.566], [5.868, 2.868, 6.255], [1.496, 6.551, 8.049], [10.315, 5.756, 6.22], [2.558, 8.129, 11.619], [6.087, 8.151, 9.859], [8.16, 8.385, 6.399], [6.692, 0.579, 11.066], [7.86, 0.431, 12.15], [10.125, 0.452, 6.348], [8.85, 5.644, 6.889], [1.952, 1.769, 10.48], [0.329, 9.528, 6.438], [2.078, 8.308, 10.082], [4.987, 1.571, 8.314], [10.16, 2.772, 10.903], [1.796, 6.841, 12.252], [9.874, 1.693, 7.32], [10.362, 0.201, 11.292], [1.055, 9.826, 16.029], [2.157, 7.042, 5.54], [6.602, 8.105, 12.426], [5.518, 8.525, 11.324], [2.209, 4.429, 11.124], [9.179, 8.716, 12.693], [5.635, 9.435, 7.73], [4.702, 1.822, 6.722], [6.578, 3.609, 8.616], [3.113, 8.473, 7.593], [1.118, 5.504, 11.621], [9.158, 5.596, 15.52], [1.97, 3.516, 8.628], [2.583, 3.247, 10.089], [10.328, 1.296, 8.805], [8.047, 4.34, 6.425], [5.511, 2.67, 9.42], [7.188, 3.207, 7.147], [5.518, 9.542, 6.117], [2.84, 2.134, 22.696], [9.839, 0.664, 24.089], [5.444, 0.626, 15.42], [6.336, 2.134, 22.7], [4.585, 4.621, 24.465], [4.591, 7.062, 24.516], [4.564, 8.884, 20.872], [4.592, 9.871, 24.462], [8.083, 6.316, 13.351], [1.053, 0.718, 20.451], [2.516, 9.156, 18.788], [2.678, 4.596, 20.367], [9.69, 0.788, 18.822], [8.266, 7.347, 19.116], [9.837, 4.662, 22.508], [9.834, 7.385, 22.703], [9.845, 9.913, 22.504], [8.072, 0.719, 20.777], [1.092, 9.868, 24.459], [2.983, 10.259, 20.413], [2.837, 4.662, 22.51], [1.34, 7.43, 19.211], [9.838, 2.136, 22.702], [6.411, 4.59, 20.27], [1.196, 8.741, 20.889], [2.838, 7.383, 22.706], [8.086, 4.621, 24.464], [0.984, 5.955, 20.615], [6.342, 7.381, 22.697], [5.855, 4.361, 16.915], [2.668, 5.206, 17.215], [-0.495, 8.408, 19.049], [1.092, 1.81, 24.512], [2.84, 0.664, 24.087], [2.892, 8.931, 16.793], [8.084, 7.066, 24.523], [9.903, 5.8, 18.486], [6.391, 2.967, 19.073], [6.504, 8.444, 18.802], [2.844, 9.908, 22.505], [6.338, 5.915, 24.092], [8.086, 3.251, 22.991], [1.895, 1.223, 14.215], [1.007, 3.35, 20.894], [5.393, 10.147, 11.414], [4.234, 0.291, 17.207], [6.337, 0.666, 24.091], [8.087, 8.501, 22.988], [4.847, 0.788, 20.182], [1.085, 4.618, 24.464], [8.092, 9.874, 24.456], [3.032, 6.099, 19.132], [9.888, 4.709, 20.362], [1.087, 8.499, 22.988], [8.12, 8.698, 20.8], [8.147, 7.484, 17.17], [6.212, 5.614, 18.56], [4.586, 1.814, 24.518], [4.587, 3.253, 22.99], [4.591, 8.499, 22.989], [1.082, 7.06, 24.518], [6.338, 9.911, 22.507], [9.833, 5.914, 24.094], [6.303, 9.831, 20.296], [8.141, 5.842, 20.476], [1.089, 3.252, 22.988], [2.835, 5.913, 24.095], [9.62, 2.575, 15.646], [8.086, 1.814, 24.518], [6.339, 4.659, 22.509], [9.928, 9.934, 20.397], [8.12, 3.35, 20.797], [9.718, 4.543, 16.967], [6.506, 6.302, 15.65], [7.944, 3.92, 17.186], [0.49, 0.914, 15.376], [4.558, 3.916, 20.864], [4.19, 5.044, 16.053], [2.886, 1.52, 19.123], [1.058, 1.701, 17.144], [4.17, 3.619, 18.148], [0.981, 2.053, 18.945], [1.818, 7.189, 17.173], [6.334, 7.934, 16.83], [8.084, 1.861, 19.325], [4.737, 1.796, 18.383], [6.451, 9.403, 15.787], [4.534, 1.032, 13.664], [8.158, 2.661, 14.639], [3.113, 10.537, 13.642], [1.763, 3.865, 18.676], [9.75, 3.225, 18.854], [6.785, 0.653, 18.573], [4.465, 7.754, 17.017], [7.182, 1.285, 14.772], [5.565, 2.314, 16.587], [9.819, 0.389, 13.94], [8.666, 2.931, 13.008], [3.636, 9.52, 14.972]]}, "run_times": ["melt and quench of 2 cells with the learned potential PET-MAD, 64 runs (171 atoms): 3,231 to 6,951 s each on 4 vCPUs (AMD EPYC).", "r²SCAN relaxation, 127 runs (171 atoms): 97 to 907 s each on 16 vCPUs (AMD EPYC, Intel Xeon).", "HSE06 single point, 4 runs (171 atoms): 388 to 1,281 s each on 16 vCPUs (AMD EPYC, Intel Xeon)."]}